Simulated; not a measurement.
{"formula": "BaPt2GaSi", "space_group": "P4/nmm", "property": "Bader charges", "method": {"name": "r²SCAN, with Bader's analysis of the density", "program": "our DFT code", "known_error": "In our tests on over 100 crystals, our DFT code's and VASP's mean charges of an element differed by 0.01 e in the median, and by about 0.3 e at most, in perchlorates, where our DFT code's match a calculation with all the electrons."}, "notes": ["Sites are numbered by element in the order of the structure's list, and are given only where an element's atoms differ by 0.05 e or more.", "A Bader charge is not an oxidation state: in a salt it's usually smaller, and in an alloy it also counts how the atoms share the space.", "Our own script averages the atoms' charges, and gives any maximum of the density on a bond between two like atoms of a non-metal or metalloid to those atoms.", "Electrons between the atoms, as in an electride, count as an atom's unless the density has a maximum there.", "The values leave out spin–orbit coupling."], "values": {"mean_charges_e": {"Ba": 1.29, "Pt": -1.22, "Ga": 0.43, "Si": 0.71}, "charges_of_unlike_sites_e": {"Pt1": -1.13, "Pt2": -1.3}, "mean_basin_volumes_Å3": {"Ba": 22.9, "Pt": 24.6, "Ga": 15.4, "Si": 13.8}}, "structure": {"origin_choice": 2, "cell": {"a": 4.439, "c": 10.283}, "sites": [["Ba", "2c", 0.25, 0.25, 0.2507], ["Pt", "2a", 0.75, 0.25, 0], ["Pt", "2c", 0.25, 0.25, 0.6376], ["Ga", "2b", 0.75, 0.25, 0.5], ["Si", "2c", 0.25, 0.25, 0.8872]], "relaxed_in": "r²SCAN", "starting_structure": "a calculated one from the Open Quantum Materials Database"}, "ground_state": {"method": "r²SCAN", "program": "our DFT code", "energy_above_hull_meV_per_atom": 100, "magnetic_order": "none"}, "run_times": {"this_property": ["Our DFT code, r²SCAN single point with Bader charges (10 atoms, 432 k-points): 30 s on 4 vCPUs (AMD EPYC)."]}}